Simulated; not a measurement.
{"formula": "YZrFe8B2", "space_group": "P6/mmm", "property": "magnetocrystalline anisotropy and orbital moments", "method": {"name": "r²SCAN with spin–orbit coupling, in the projected form, by second variation, summed by tetrahedra, without the spins' canting", "program": "dft", "known_error": "On 20 ferromagnetic metals in our tests, given their measured structures and orders, it had the measured easy direction for 16 and the anisotropy constant within a factor of two for 10, but another order can reverse its sign. r²SCAN has no unique form for spins that can tilt. On 60 random magnets with small cells, in the DFT code but with smearing, older PAW data and coarser k-meshes, the spin–orbit part in its multicollinear form, which we trust less, differed from the projected form's by a median of 21%, and had the other sign for 6."}, "notes": ["The anisotropy is for 0 K, and includes the dipolar energy. We haven't tested the orbital moments against measurements.", "An element's sites are numbered as they come in the structure.", "The remaining notes are on the crystal's structure and ground state.", "r²SCAN puts the magnetic metals Cr, Fe and Co too low in energy beside many of their compounds, so one that has been made can seem unstable, most of all where that element is among its competing phases.", "r²SCAN can give a metal moments that are too large, or that the real one lacks, and can choose the wrong order."], "structure": {"cell": {"a": 4.998, "c": 7.045}, "sites": [["Y", "1a", 0, 0, 0], ["Zr", "1b", 0, 0, 0.5], ["Fe", "2c", "1/3", "2/3", 0], ["Fe", "6i", 0.5, 0, 0.2865], ["B", "2d", "1/3", "2/3", 0.5]], "relaxed_in": "r²SCAN", "starting_structure": "a calculated one, made by putting other elements into a structure from the Materials Project or the Crystallography Open Database and relaxing it with the learned potential PET-OMat"}, "values": {"anisotropy_constant_MJ_per_m3": -1.08, "anisotropy_energy_meV_per_magnetic_atom": -0.13, "easy_plane_at_right_angles_to": "c", "direction_is_clear_of_the_k_point_error": true, "field_that_turns_it_out_of_the_plane_T": 2.2, "spin_magnetisation_T": 1.26, "orbital_moments_μB": {"spins along c": {"Y": -0.005, "Zr": -0.021, "Fe1": 0.037, "Fe2": 0.049}, "spins along a": {"Y": -0.005, "Zr": -0.03, "Fe1": 0.05, "Fe2": 0.048}}}, "ground_state": {"method": "r²SCAN", "program": "dft", "energy_above_hull_meV_per_atom": 104, "magnetic_order": "ferrimagnetic"}, "notes_on_the_results": {"notes": ["Spin–orbit coupling is added to the collinear state by second variation. In r²SCAN the spin moments within atomic spheres are Y −0.26, Zr −0.58, Fe1 2.78, Fe2 2.21, B −0.16 μB. The magnetic atoms are taken to be those of Fe1 and Fe2.", "The spins lie in the plane at right angles to c. Along c they cost 0.129 meV per magnetic atom more, so K = −1.08 MJ/m³, to within about 0.02 from the k-points and how they are summed.", "In meV per magnetic atom, the energy along a less that along c is made of −0.137 from spin–orbit coupling in second variation with smearing, −0.005 from removing the smearing and +0.013 from the dipolar fields between the atoms (without a sample's shape). Half the change in each element's spin–orbit energy is Y −0.009, Zr −0.008, Fe −0.117, B +0.000. That splits what two elements cause together equally between them, and would add up to the first part if second order were exact.", "Orbital moments are means over a site's atoms, projected on orthogonalised (Löwdin) atomic orbitals, in second variation, and positive where parallel to the atom's spin.", "As a magnet it has no easy axis, and so no magnetic hardness.", "The dipolar part is summed over the spin density of the run without spin–orbit coupling. It leaves out each atom's field on itself, taking an atom to be all the points that lie nearest to it. With touching spheres as the atoms, it would be +0.015 meV per magnetic atom, in place of +0.013.", "In its projected form, r²SCAN sees the spin density only along the direction that is being tested, so a tilt of the spins away from that direction has no exchange field. Symmetry lets the spins cant when they lie along some of these directions. The projected form leaves out the energy of that canting, which can exceed the whole anisotropy, and reverse its sign.", "The finest k-mesh has 3,072 points. The directions' energies are summed on it by tetrahedra, which have no smearing but converge more slowly with the k-mesh. The density, the spin and orbital moments and the elements' shares have a Gaussian smearing of 0.1 eV. The PAW data and the cutoff, of 561 eV, are the defaults of the DFT code."]}, "run_times": {"this_property": ["r²SCAN single point (12 atoms, 384 k-points, spin-polarised): 32 s on 4 vCPUs (Intel Xeon).", "NumPy and SciPy, dipolar sum over the spin density: 10 s on 4 vCPUs (Intel Xeon).", "r²SCAN single point with force-theorem magnetic anisotropy, continued from the converged state (12 atoms, 384 k-points, 3,072-point k-mesh for the non-self-consistent bands, spin-polarised): 5.2 min on 4 vCPUs (Intel Xeon).", "Together these used 24 vCPU-minutes."]}}